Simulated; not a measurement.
{"material": "amorphous Hf₅₂Si₄₈ oxynitride with 50% N", "nominal_atomic_percent": {"Hf": 20.0, "N": 30.77, "O": 30.77, "Si": 18.46}, "how_its_cells_were_made": "The learned potential PET-MAD-S 1.6 cooled 6 melts of about 104 atoms (starting temperature 4100 to 4400 K) at 91 to 98 K/ps, with its pressure corrected to DFT's, to 45% of their starting temperature, and then to 300 K in a few ps. VASP, in r²SCAN+rVV10 without spin, then relaxed each glass's atoms and volume at 0 K. Springs kept the hot anions from pairing. So fast a quench leaves more disorder than a real glass has, and the composition may really crystallise or unmix.", "cell": "Number 3 of 6. One cell's values scatter about the glass's.", "atoms_in_the_cell": {"Hf": 21, "N": 32, "O": 32, "Si": 19}, "structure": {"method": "A learned potential's quench, last relaxed in r²SCAN+rVV10 by our DFT code.", "cubic_cell_side_angstrom": 10.787, "positions_angstrom": {"Hf": [[5.82, 9.21, 5.53], [7.5, 4.89, 0.67], [8.64, 9.46, 8.29], [4.17, 0.25, 0.42], [1.13, 8.42, 10.5], [6.77, 6.56, 9.0], [7.61, 7.55, 3.04], [9.54, 2.26, 7.74], [3.78, 1.07, 4.85], [2.43, 9.05, 2.59], [2.14, 5.34, 1.36], [2.05, 3.49, 6.5], [7.88, 0.65, 4.85], [5.19, 4.29, 7.65], [4.68, 3.76, 0.12], [1.77, 9.17, 5.64], [10.58, 5.09, 9.67], [3.78, 9.03, 8.44], [0.48, 1.9, 4.37], [10.14, 5.65, 6.56], [9.93, 9.65, 2.73]], "N": [[8.41, 2.13, 9.59], [2.96, 5.25, 3.34], [0.36, 6.25, 0.5], [2.72, 7.54, 1.24], [10.13, 8.48, 9.48], [7.63, 3.09, 3.77], [3.67, 5.45, 0.07], [9.38, 7.95, 1.47], [3.67, 2.97, 9.15], [2.4, 1.41, 0.15], [8.12, 9.8, 6.05], [7.62, 9.71, 3.11], [1.13, 5.35, 5.55], [0.86, 9.91, 1.39], [3.7, 2.09, 6.63], [6.13, 4.74, 9.69], [6.59, 7.38, 4.8], [2.58, 7.4, 9.29], [2.37, 2.76, 4.41], [8.31, 5.07, 5.58], [5.9, 9.87, 0.88], [0.71, 5.95, 8.14], [8.61, 7.3, 6.86], [8.66, 6.05, 10.07], [8.72, 3.3, 1.21], [7.6, 8.43, 9.91], [5.98, 4.0, 1.69], [5.09, 7.74, 9.93], [8.78, 5.56, 2.46], [6.15, 6.01, 7.22], [1.15, 2.06, 8.37], [8.26, 2.17, 6.21]], "O": [[7.25, 0.01, 8.74], [3.84, 9.74, 5.13], [3.55, 10.67, 2.37], [4.28, 0.24, 8.79], [1.76, 0.39, 5.08], [1.29, 3.89, 10.41], [0.76, 9.28, 3.8], [10.57, 1.54, 0.52], [5.93, 2.21, 8.13], [10.41, 3.41, 3.35], [9.33, 8.04, 4.17], [10.14, 0.22, 7.77], [0.62, 6.34, 3.0], [3.22, 5.12, 7.42], [0.84, 10.5, 9.75], [6.61, 7.17, 1.28], [2.77, 7.75, 6.91], [3.18, 3.39, 1.7], [6.01, 3.71, 5.94], [0.19, 2.69, 6.11], [4.76, 2.78, 3.71], [3.15, 9.55, 10.42], [8.39, 0.44, 1.07], [6.3, 1.24, 2.43], [10.7, 8.69, 6.29], [5.87, 0.48, 5.07], [2.02, 10.14, 7.56], [2.43, 7.64, 4.3], [9.6, 4.24, 7.98], [5.47, 8.87, 7.37], [9.73, 0.61, 3.82], [5.77, 1.63, 10.58]], "Si": [[7.55, 3.56, 5.47], [0.93, 0.36, 8.25], [2.09, 2.6, 9.75], [2.29, 6.48, 7.85], [3.33, 3.63, 3.31], [1.01, 0.51, 0.4], [9.18, 8.5, 5.74], [6.85, 1.46, 9.32], [8.98, 1.86, 0.39], [7.3, 6.39, 6.03], [6.2, 2.83, 2.85], [6.26, 8.42, 0.18], [7.01, 10.68, 1.85], [8.96, 3.84, 2.82], [10.18, 6.46, 1.91], [3.65, 7.09, 10.62], [1.8, 6.11, 4.21], [4.3, 1.72, 8.16], [9.04, 7.7, 10.51]]}}, "density": {"method": "The volume that VASP's r²SCAN+rVV10 gave after the learned potential's quench.", "known_error": "It was 4% from the measured density (root mean square) in 45 oxide glasses and dense films.", "g_per_cm3": 6.93}, "thermal_conductivity": {"method": "Calculated by the harmonic theory of Allen and Feldman, in r²SCAN+rVV10 without spin, by our plane-wave PAW DFT code. That relaxed the cell's atoms again at its volume, to 0.003 eV/Å, and found its force constants by perturbation theory, at 500 eV and Γ. They were interpolated to 4×4×4 wavevectors, with the long-ranged forces of the Born charges. A mode's diffusivity sums its couplings to the others by the heat flux, and we gave that sum's delta function a Gaussian's standard deviation of 1.3 meV, which is four spacings of the lower half of the modes. The modes have Bose–Einstein statistics, and the structure is frozen at every temperature. Anharmonicity, the long free paths of sound waves, any electrons' heat and a film's interfaces are left out.", "known_error": "It usually reads low, and it failed its check on films. For about 55 bulk oxide glasses at room temperature, it gave a median 0.8 of the measured value, and 0.65 to 1.1 for eight in ten. About a quarter of those were measured as diffusivities, which we multiplied by our own heat capacities. For 19 oxide and nitride films the median was 0.8 too, but that range was 0.5 to 1.6, and it predicted the changes between one laboratory's films no better than assuming none. In–Zn and In–Ga–Zn oxides read 0.45 to 0.75, and no oxide of Hf or Zr could be checked. Other temperatures are nearly unchecked, and the cold values can be much lower still, as Si₃N₄'s was at 100 K.", "at_300_k_w_per_m_k": 0.706, "along_x_y_and_z_at_300_k_w_per_m_k": [0.739, 0.7, 0.68], "by_temperature_w_per_m_k": {"100 K": 0.316, "150 K": 0.449, "200 K": 0.556, "250 K": 0.641, "300 K": 0.706, "400 K": 0.796, "500 K": 0.851, "600 K": 0.886}}, "dielectric_response": {"method": "Perturbation theory in r²SCAN+rVV10 by our DFT code, on a shifted 2×2×2 mesh, with the ions' part from the harmonic modes at Γ. One soft mode can dominate that part in a cell.", "known_error": "These weren't themselves checked against measurements. In 356 oxide cells both constants were a median 2% above those of a method in VASP, whose static constant erred by about 25% against measured oxides. That one was 1.6 to 1.8 times too high for five of nine films with much La or Zr, and only 0.4 to 0.6 of the four highest measured constants, those of Nb₂O₅, SrTa₂O₆, LaLuO₃ and a bismuth borate.", "electronic_dielectric_constant": 4.65, "static_dielectric_constant": 15.2, "mean_born_charges_e": {"Hf": 4.71, "N": -2.78, "O": -2.36, "Si": 3.45}}, "run_times": ["r²SCAN+rVV10 relaxation, perturbation theory with a field and Allen–Feldman sums in our DFT code (104 atoms): 626 s on 16 vCPUs (AMD EPYC)."]}